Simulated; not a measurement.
{"formula": "ZrNiRhCu", "space_group": "Pmmm", "property": "electric field gradients and quadrupole couplings", "method": {"name": "r²SCAN", "program": "our DFT code", "known_error": "In our tests on 74 crystals, 83 quadrupole couplings of various elements lay typically 10% from the measured ones, and within 25% four times in five, though small ones can be far off."}, "notes": ["The gradients are for atoms at rest. Vzz is the tensor's principal value of largest size. A coupling is the size of eQVzz/h, for the isotope's tabulated quadrupole moment Q (Stone, IAEA, INDC(NDS)-0833, 2021).", "The gradient at Ni is less sure than the known error says. In our repeats of gradients over 0.3 × 10²¹ V/m² that passed our other checks, our DFT code's and VASP's sizes differed by over a quarter at 17 of 48 sites of Ni and 12 of 44 of Ir, against 4% of all others."], "caution": "Some of these results are doubtful; see the notes after them.", "values": {"sites": {"Zr": {"Vzz_1e21_V_per_m2": -0.38, "asymmetry": 0.16, "isotope": "91Zr", "quadrupole_coupling_size_MHz": 1.61, "highest_NQR_line_MHz": 0.481}, "Ni": {"Vzz_1e21_V_per_m2": -3.62, "asymmetry": 0.92, "isotope": "61Ni", "quadrupole_coupling_size_MHz": 14.2, "highest_NQR_line_MHz": 8.03}, "Rh": {"Vzz_1e21_V_per_m2": -11.3, "asymmetry": 0.06}, "Cu": {"Vzz_1e21_V_per_m2": 2.7, "asymmetry": 0.76, "Vzz_axis": "along b", "isotope": "63Cu", "quadrupole_coupling_size_MHz": 14.3, "highest_NQR_line_MHz": 7.84}}}, "structure": {"cell": {"a": 3.615, "b": 3.892, "c": 3.984}, "sites": [["Zr", "1a", 0, 0, 0], ["Ni", "1d", 0.5, 0, 0.5], ["Rh", "1f", 0.5, 0.5, 0], ["Cu", "1g", 0, 0.5, 0.5]], "relaxed_in": "r²SCAN", "starting_structure": "a calculated one from the Alexandria database"}, "ground_state": {"method": "r²SCAN", "program": "our DFT code", "energy_above_hull_meV_per_atom": 19, "magnetic_order": "none"}, "notes_on_the_results": {"notes": ["By Löwdin's projections, Cu's d orbitals hold 9.68 electrons, and dxy + dx²−y² − (dxz + dyz)/2 − dz² is +0.02, with z along the axis of Vzz. These counts move charge from anions to cations, so they compare only between sites with like neighbours, and to about 0.03 electron. A positive imbalance makes Vzz more positive, but uneven p orbitals, which aren't counted, often outweigh it.", "At Zr, Ni and Rh, a coarser mesh of k-points may change the gradient by up to a quarter, or by 0.04 × 10²¹ V/m² where it is small.", "Where the asymmetry is near 1, Vzz's sign and axis say little."]}, "run_times": {"this_property": ["Our DFT code, r²SCAN single point with electric field gradients, 2 runs (4 atoms): 10 s (6,720 k-points) and 34 s (17,640 k-points) on 16 vCPUs (AMD EPYC).", "Our DFT code, r²SCAN single point (4 atoms, 3,744 k-points): 49 s on 4 vCPUs (AMD EPYC).", "Together these used 15 vCPU-minutes."]}}